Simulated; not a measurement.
{"formula": "CaNi2O3(O2)", "space_group": "Pmmn", "property": "surface energy and band edges", "of": {"face": "(0 0 1)", "termination": "2 O, with Ca at 1.36 Å and O at 2.76 Å beneath it as cut"}, "method": {"name": "r²SCAN on a slab, with HSE06 for the band edges that are marked so", "program": "dft", "known_error": "Magnets with a gap are untested, and on ten faces of other crystals ionisation energies were on average 0.8 eV too low in r²SCAN and 0.4 eV off in HSE06, and up to 1.7 and 1.1 too low."}, "notes": ["The slab was started in the crystal's magnetic order, and no other was tried at the face.", "The band edges given are the crystal's own.", "The surface stress is rough: in our test on one face of a metal, it went from 0.8 to 1.9 N/m with the mesh and the thickness.", "The moments are sizes, for each element's outermost atoms, however deep those lie. Each is within a sphere whose radius is about 0.4 of its atom's shortest bond, so a change in that bond at the face changes the value by that alone.", "The cut isn't flat, but goes round some atoms.", "The cut breaks 10.6 Ni–O (1.94 Å) bonds per nm², for the two new faces together.", "The slab's atoms weren't shaken in DFT, so any distortion that orders the orbitals at the face may have been missed. In our tests with a U on six faces whose ions have a choice of orbitals, shaking lowered two surface energies, by 12 and 23%.", "The slab is bare and stoichiometric. A learned potential (PET-OMat) chose its cut and starting positions, from which r²SCAN relaxed it, with its middle held. A reconstruction may have been missed.", "The remaining notes are on the crystal's structure and ground state.", "r²SCAN can choose the wrong magnetic order, or give one to a crystal that really has none."], "caution": "Some of these results are doubtful; see the notes after them.", "values": {"surface_energy_J_per_m2": 0.97, "ionisation_energy_eV": 6.24, "electron_affinity_eV": 5.89, "ionisation_energy_hse06_eV": 7.69, "electron_affinity_hse06_eV": 5.8, "work_function_eV": 6.08, "gap_at_face_eV": 0.0, "tensile_surface_stress_averaged_over_directions_N_per_m": 0.0, "outer_atoms_move_out_from_slab_middle_A": {"O": 0.05}, "moment_within_spheres_of_topmost_atoms_μB": {"Ni": 0.82}, "their_moment_within_spheres_in_the_crystal_μB": {"Ni": 0.81}}, "structure": {"origin_choice": 2, "cell": {"a": 3.617, "b": 10.395, "c": 5.427}, "sites": [["Ca", "2a", 0.25, 0.25, 0.0591], ["Ni", "4e", 0.25, 0.6001, 0.5156], ["O", "2b", 0.25, 0.75, 0.6818], ["O", "4e", 0.25, 0.0687, 0.3982], ["O", "4e", 0.25, 0.6793, 0.191]], "relaxed_in": "r²SCAN", "starting_structure": "a calculated one from the Alexandria database", "slab": {"atoms": 96, "thickness_A": 16.3, "surface_cell": {"a": 7.23, "b": 11.01, "gamma": 109.2}}}, "ground_state": {"method": "r²SCAN", "program": "dft", "energy_above_hull_meV_per_atom": 161, "magnetic_order": "antiferromagnetic"}, "notes_on_the_results": {"notes": ["Those differ slightly, which adds to the error of any difference between the runs, and can by itself fail a check.", "The slab has no gap. That may be because its faces have states of their own, but also because its d or f electrons have filled other orbitals than in the crystal, so all its values are doubtful.", "HSE06 was run on a mesh that is coarse for a slab with no gap, so its band edges are less sure.", "The surface stress isn't converged with thickness: a thinner slab gives 0.5 N/m.", "In r²SCAN+U (U = 2.4 eV on Ni) the crystal has a gap of 0.39 eV. Here it's relaxed and cut without the U, which our slabs keep only for closed shells, or for magnets with a clear gap. The slab's d or f electrons may still have settled in other orbitals than the crystal's, which isn't checked directly.", "The remaining notes are on the crystal's structure and ground state.", "Without a U, the gap in r²SCAN of a compound with moments on an open d shell can be several times too narrow."]}, "run_times": {"this_property": ["The learned potential PET-OMat, first guess at the structure, which DFT may not use (32 atoms): 9 s on 4 vCPUs (Intel Xeon).", "The learned potential PET-OMat, screening and relaxations of candidate slabs, 4 runs: from 2.5 min (at most 96 atoms, 1 face) to 11 min (at most 200 atoms, 6 faces) on 16 vCPUs (AMD EPYC), summing to 22 min.", "r²SCAN relaxation in a fixed cell, 6 runs (spin-polarised, cell with vacuum): from 63 s (64 atoms, 20 k-points, 2 steps) to 17 min (160 atoms, 8 k-points, 6 steps) on 16 vCPUs, summing to 32 min.", "r²SCAN single point, 14 runs (spin-polarised): from 13 s (32 atoms, 84 k-points) to 17 min (160 atoms, 12 k-points, cell with vacuum) on 16 vCPUs, summing to 59 min.", "r²SCAN single point (160 atoms, 40 k-points, spin-polarised, cell with vacuum): 17 min on 32 vCPUs (Intel Xeon).", "HSE06 single point with band energies (32 atoms, 18 k-points, bands at 1 k-point, spin-polarised): 72 s on 16 vCPUs (Intel Xeon).", "r²SCAN single point with band energies, 4 runs (spin-polarised): from 11 s (32 atoms, 18 k-points, bands at 1 k-point) to 10 min (160 atoms, 8 k-points, bands at 17 k-points, cell with vacuum) on 16 vCPUs, summing to 20 min.", "HSE06 single point (64 atoms, 6 k-points, spin-polarised, cell with vacuum): 8.3 min on 16 vCPUs (AMD EPYC).", "HSE06 single point (96 atoms, 6 k-points, spin-polarised, cell with vacuum): 40 min on 32 vCPUs (Intel Xeon).", "r²SCAN relaxation in a fixed cell (96 atoms, 8 k-points, spin-polarised, cell with vacuum, 12 steps): 92 min on 16 vCPUs (AMD EPYC).", "HSE06 single point, with its SCF unconverged (96 atoms, 6 k-points, spin-polarised, cell with vacuum): 40 min on 32 vCPUs (Intel Xeon).", "HSE06 single point (96 atoms, 6 k-points, spin-polarised, cell with vacuum): 18 h on 32 vCPUs (Intel Xeon).", "Together these used 685 vCPU-hours.", "These runs were for 3 cuts of its faces together."]}}